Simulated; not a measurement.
{"formula": "CaY2Ag3", "space_group": "P-3m1", "property": "electric field gradients and quadrupole couplings", "method": {"name": "r²SCAN", "program": "dft", "known_error": "In our tests on 74 crystals, 83 quadrupole couplings of various elements lay typically 10% from the measured ones, and within 25% four times in five, though small ones can be far off."}, "notes": ["The gradients are for atoms at rest. Vzz is the tensor's principal value of largest size. A coupling is the size of eQVzz/h, for the isotope's tabulated quadrupole moment Q (Stone, IAEA, INDC(NDS)-0833, 2021). A site's number counts its element's sites in the structure's order."], "caution": "Some of these results are doubtful; see the notes after them.", "structure": {"cell": {"a": 5.14, "c": 12.623}, "sites": [["Ca", "2d", "1/3", "2/3", 0.1675], ["Y", "1a", 0, 0, 0], ["Y", "1b", 0, 0, 0.5], ["Y", "2d", "1/3", "2/3", 0.668], ["Ag", "2c", 0, 0, 0.2536], ["Ag", "2d", "1/3", "2/3", 0.4237], ["Ag", "2d", "1/3", "2/3", 0.9191]], "relaxed_in": "r²SCAN", "starting_structure": "a calculated one from the Alexandria database"}, "values": {"sites": {"Ca": {"Vzz_1e21_V_per_m2": -0.07, "asymmetry": 0.0, "Vzz_axis": "along c (towards a neighbouring Ag)", "isotope": "43Ca", "quadrupole_coupling_size_MHz": 0.071, "highest_NQR_line_MHz": 0.015}, "Y1": {"Vzz_1e21_V_per_m2": 0.43, "asymmetry": 0.0}, "Y2": {"Vzz_1e21_V_per_m2": null}, "Y3": {"Vzz_1e21_V_per_m2": null}, "Ag1": {"Vzz_1e21_V_per_m2": -2.09, "asymmetry": 0.0}, "Ag2": {"Vzz_1e21_V_per_m2": 0.92, "asymmetry": 0.0}, "Ag3": {"Vzz_1e21_V_per_m2": null}}}, "ground_state": {"method": "r²SCAN", "program": "dft", "energy_above_hull_meV_per_atom": 17, "magnetic_order": "none"}, "notes_on_the_results": {"notes": ["In 10²¹ V/m², Vzz comes out as +0.31 (asymmetry 0.00) at Y2, −0.46 (asymmetry 0.00) at Y3 and +0.24 (asymmetry 0.00) at Ag3. That isn't given as a value, since it changes much with the k-points.", "At Ca, a coarser mesh of k-points changes the gradient by 25%.", "At Y1, Ag1 and Ag2, a coarser mesh of k-points may change the gradient by up to a quarter, or by 0.04 × 10²¹ V/m² where it is small.", "The remaining notes are on the crystal's structure and ground state.", "Another structure of this formula, one from Alexandria in space group P4/mmm, lies 6 meV per atom below the crystal."]}, "run_times": {"this_property": ["r²SCAN single point with electric field gradients (12 atoms, 735 k-points): 7 s on 16 vCPUs (AMD EPYC).", "r²SCAN single point with electric field gradients (12 atoms, 400 k-points): 51 s on 4 vCPUs (Intel Xeon).", "Together these used 5.3 vCPU-minutes."]}}